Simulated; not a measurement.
{"formula": "NbO2", "space_group": "P2_1/c", "property": "point defect", "of": {"defect": "Nb vacancy", "site": ["Nb", "4e", 0.3751, 0.6614, 0.3697]}, "method": {"name": "r²SCAN supercell at one k-point, searched from several starting structures in PBEsol, corrected for its size, and set against HSE06's band edges", "program": "VASP 6.6.1, with our DFT code for the band edges and the permittivity, and pydefect 0.10.1 for the correction"}, "caution": "Some of these results are doubtful; see the notes after them.", "structure": {"cell": {"a": 5.663, "b": 5.284, "c": 9.724, "beta": 93.97}, "sites": [["Nb", "4e", 0.1252, 0.0908, 0.3745], ["Nb", "4e", 0.3751, 0.6614, 0.3697], ["O", "4e", 0.1078, 0.0347, 0.7721], ["O", "4e", 0.1537, 0.694, 0.0101], ["O", "4e", 0.3604, 0.1974, 0.9884], ["O", "4e", 0.4168, 0.5184, 0.7669]], "relaxed_in": "r²SCAN", "starting_structure": "a guess, made by putting other elements into another crystal's structure, and relaxing or resizing it with learned potentials"}, "values": {"stable_charges": null, "transition_levels": null, "formation_energy_with_fermi_level_at_valence_band_top_eV": null, "formation_energy_with_fermi_level_in_mid_gap_eV": null}, "ground_state": {"method": "r²SCAN", "program": "our DFT code", "energy_above_hull_meV_per_atom": 38, "magnetic_order": "none"}, "notes_on_the_results": {"notes": ["Charges from +3 to −1 were calculated, in a supercell of 96 atoms whose images lie 10.9 Å apart. There, at one mean-value k-point, away from Γ, VASP relaxed twelve defect structures with PBEsol, and then, with r²SCAN, the best at each charge that the defect held. A relaxation stops, often at its first step in the second functional, once it is predicted to gain under 4 meV more in the first or 8 meV in the second, and that gain is counted. One that runs out of steps may have up to 50 meV left. The size correction (after Kumagai and Oba) uses a static permittivity of 20 to 59 by axis, from our DFT code's perturbation theory with r²SCAN. That functional gives this crystal a direct gap of only 0.49 eV, so the permittivity is a rough one, from a coarse k-mesh that avoids the points of high symmetry. Of two sites it is on the one that is lowest at a charge of +1, by 0.21 eV in PBEsol. Its other charges were started only there, and on another site its levels may differ.", "The band edges are HSE06's, by our DFT code, 1.0 eV apart. Aligned by the mean electrostatic potential, HSE06's valence-band top lies 0.40 eV below r²SCAN's, and its conduction-band bottom 0.25 eV above r²SCAN's, whose gap is 0.36 eV with the supercell's settings. Unless it is said below, a deep level stays put while those edges move, so its depth changes by that edge's shift.", "The defect's levels aren't settled, since at every charge that was calculated some of the charge was in a band, and not on the defect.", "These further numbers aren't settled. A state at a charge of 0 isn't counted, since some of the charge is in a band. If it is counted, then by r²SCAN's own states, at 0 and −1, the charge is 0 throughout the gap. A carrier in a wide orbital is counted from its band edge there, and moves with it from r²SCAN to HSE06. The energy of so spread an electron depends on the cell. At its one k-point, the perfect crystal's lowest empty level lies 0.01 eV above the conduction-band bottom. The formation energy in mid-gap is then 1.23 eV, under the conditions of growth that favour the defect most.", "The remaining notes are on the crystal's structure and ground state.", "The crystal lies 38 meV per atom above another structure of this formula, one from the Materials Project in space group I4_1/a.", "In r²SCAN, a gap as narrow as this crystal's is often half the real one, or less."], "on_the_method": {"known_error": "This sort of defect wasn't checked systematically, but donors' levels deeper than 0.1 eV were 0.4 eV from measured ones on average, and anion vacancies' 0.6 eV; formation energies were 0.5 eV off for Schottky and Frenkel pairs, nearly all in halides, and a like calculation of neutral oxygen vacancies was 0.8 eV off."}}, "run_times": {"this_property": ["Our DFT code, r²SCAN single point (24 atoms, 36 k-points): 13 s on 4 vCPUs (AMD EPYC).", "Our DFT code, HSE06 single point with band energies (24 atoms, 75 k-points, bands at 6 k-points): 4.7 min on 16 vCPUs (AMD EPYC).", "Our DFT code, r²SCAN single point with band energies (24 atoms, 64 k-points, bands at 4 k-points): 25 s on 4 vCPUs (AMD EPYC).", "Our DFT code, r²SCAN DFPT permittivity and Born charges with their ground state (24 atoms, 32 k-points): 3.6 min on 16 vCPUs (AMD EPYC).", "Our DFT code, r²SCAN DFPT Γ-point phonons with their ground state (24 atoms, 32 k-points): 33 min on 16 vCPUs (AMD EPYC).", "pydefect, finite-size charge corrections, 11 runs: 2 to 3 s each on 4 vCPUs, summing to 23 s.", "Its runs, timed or not, include those on the perfect crystal, and any on an element, but not those behind its hull of competing phases."]}}